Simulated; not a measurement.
{"formula": "NbV2Si6", "space_group": "C222", "property": "electric field gradients and quadrupole couplings", "method": {"name": "r²SCAN", "program": "dft", "known_error": "In our tests on 74 crystals, 83 quadrupole couplings of various elements lay typically 10% from the measured ones, and within 25% four times in five, though small ones can be far off."}, "notes": ["The gradients are for atoms at rest. Vzz is the tensor's principal value of largest size. A coupling is the size of eQVzz/h, for the isotope's tabulated quadrupole moment Q (Stone, IAEA, INDC(NDS)-0833, 2021). A site's number counts its element's sites in the structure's order."], "caution": "Some of these results are doubtful; see the notes after them.", "structure": {"cell": {"a": 4.655, "b": 7.988, "c": 6.412}, "sites": [["Nb", "2a", 0, 0, 0], ["V", "4k", 0.25, 0.25, 0.6679], ["Si", "4g", 0, 0.3382, 0], ["Si", "8l", 0.2377, 0.4164, 0.3397]], "relaxed_in": "r²SCAN", "starting_structure": "a calculated one from the Alexandria database"}, "values": {"sites": {"Nb": {"Vzz_1e21_V_per_m2": -3.57, "asymmetry": 0.21, "Vzz_axis": "along a", "isotope": "93Nb", "quadrupole_coupling_size_MHz": 27.7, "highest_NQR_line_MHz": 4.59}, "V": {"Vzz_1e21_V_per_m2": -2.17, "asymmetry": 0.88, "isotope": "51V", "quadrupole_coupling_size_MHz": 2.73, "highest_NQR_line_MHz": 0.537}, "Si1": {"Vzz_1e21_V_per_m2": 1.71, "asymmetry": 0.95}, "Si2": {"Vzz_1e21_V_per_m2": -2.56, "asymmetry": 0.19}}}, "ground_state": {"method": "r²SCAN", "program": "dft", "energy_above_hull_meV_per_atom": 28, "magnetic_order": "none"}, "notes_on_the_results": {"notes": ["By Löwdin's projections, Nb's d orbitals hold 4.76 electrons, and dxy + dx²−y² − (dxz + dyz)/2 − dz² is −0.11, with z along the axis of Vzz. These counts move charge from anions to cations, so they compare only between sites with like neighbours, and to about 0.03 electron. A positive imbalance makes Vzz more positive, but uneven p orbitals, which aren't counted, often outweigh it.", "At V, Si1 and Si2, a coarser mesh of k-points may change the gradient by up to a quarter, or by 0.04 × 10²¹ V/m² where it is small.", "Where the asymmetry is near 1, Vzz's sign and axis say little."]}, "run_times": {"this_property": ["r²SCAN single point with electric field gradients, 2 runs (9 atoms): 17 s (1,536 k-points) and 21 s (3,564 k-points) on 16 vCPUs (AMD EPYC).", "r²SCAN single point (9 atoms, 768 k-points): 31 s on 4 vCPUs (AMD EPYC).", "Together these used 12 vCPU-minutes."]}}